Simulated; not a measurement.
{"formula": "C12H11Cl2MnN5O", "space_group": "Cc", "property": "effective masses", "method": {"name": "r²SCAN+rVV10 without spin–orbit coupling or phonons, as the bare bands' conductivity masses, averaged over each edge's carriers at 300 K", "program": "The DFT code and BoltzTraP2 26.3.1"}, "notes": ["A carrier's mass is the harmonic mean over directions.", "The distance to the next band is the least at one k-point, among the states within 0.1 eV of the edge.", "A density-of-states mass is that of one band with both spins which would hold as many carriers.", "The moments are held in their order, which a real crystal may have lost at 300 K. Another order, even of nearly the same energy, can halve or double a heavy mass.", "Values are capped at 50 mₑ. A heavier mass is only rough, and the interpolation's noise can make it far too light.", "Coordinates of k are in the reciprocal axes of the conventional cell.", "The remaining notes are on the crystal's structure and ground state.", "Without a U, the gap in r²SCAN+rVV10 of a compound with moments on an open d shell can be several times too narrow.", "r²SCAN+rVV10 can choose the wrong magnetic order, or give one to a crystal that really has none."], "caution": "Some of these results are doubtful; see the notes after them.", "values": {"electron_mass_mₑ": 3.6, "electron_masses_by_direction_mₑ": {"normal to the bc plane": 2.4, "along b": 4.1, "along c": 6.3}, "electron_density_of_states_mass_mₑ": 2.3, "effective_density_of_conduction_states_at_300_K_per_cm3": 9e+19, "conduction_bottom_at": "Γ", "distance_to_the_next_conduction_band_of_its_spin_eV": 0.0, "distance_to_the_conduction_bottom_of_the_other_spin_eV": 0.15, "hole_mass_mₑ": 19, "hole_masses_by_direction_mₑ": {"along c": 6.4, "normal to the bc plane": "over 50", "along b": "over 50"}, "hole_density_of_states_mass_mₑ": 11, "effective_density_of_valence_states_at_300_K_per_cm3": 9.3e+20, "valence_top_at": "zone-boundary point k = (1, 0, 0)", "distance_to_the_next_valence_band_of_its_spin_eV": 0.0, "distance_to_the_valence_top_of_the_other_spin_eV": 1.33}, "structure": {"cell": {"a": 13.983, "b": 7.252, "c": 14.326, "beta": 107.81}, "sites": [["Mn", "4a", 0.0008, 0.1834, 0.0019], ["C", "4a", 0.1063, 0.301, 0.6306], ["C", "4a", 0.1155, 0.2191, 0.7208], ["C", "4a", 0.1351, 0.2549, 0.2149], ["C", "4a", 0.1734, 0.2958, 0.3214], ["C", "4a", 0.1909, 0.3175, 0.6005], ["C", "4a", 0.2053, 0.2308, 0.1574], ["C", "4a", 0.2262, 0.1489, 0.01], ["C", "4a", 0.2837, 0.1679, 0.7504], ["C", "4a", 0.2824, 0.2513, 0.662], ["C", "4a", 0.3078, 0.2706, 0.1937], ["C", "4a", 0.3281, 0.1905, 0.0472], ["C", "4a", 0.3719, 0.2664, 0.6295], ["O", "4a", 0.3647, 0.2971, 0.5422], ["N", "4a", 0.0424, 0.2395, 0.1612], ["N", "4a", 0.1656, 0.1707, 0.0647], ["N", "4a", 0.2023, 0.1521, 0.7794], ["N", "4a", 0.3687, 0.252, 0.1385], ["N", "4a", 0.464, 0.2435, 0.697], ["H", "4a", 0.0345, 0.3505, 0.5845], ["H", "4a", 0.0505, 0.2065, 0.7467], ["H", "4a", 0.1965, 0.4407, 0.3328], ["H", "4a", 0.1175, 0.271, 0.3587], ["H", "4a", 0.1869, 0.381, 0.5309], ["H", "4a", 0.1938, 0.1021, 0.935], ["H", "4a", 0.2394, 0.2115, 0.3561], ["H", "4a", 0.3417, 0.3209, 0.2679], ["H", "4a", 0.3519, 0.1073, 0.7988], ["H", "4a", 0.3766, 0.1758, 0.0012], ["H", "4a", 0.4737, 0.246, 0.7707], ["Cl", "4a", 0.463, 0.4261, 0.9011], ["Cl", "4a", 0.498, 0.0627, 0.4038]], "relaxed_in": "r²SCAN+rVV10", "starting_structure": "a measured one from the Crystallography Open Database"}, "ground_state": {"method": "r²SCAN+rVV10", "program": "dft", "energy_above_hull_meV_per_atom": 251, "magnetic_order": "ferromagnetic", "kind_of_order_is_decided_in_this_method": false}, "notes_on_the_results": {"notes": ["Holes, whose edge lies at the zone-boundary point k = (1, 0, 0): 6.42 mₑ along c, 220 normal to the bc plane and 530 along b, with a harmonic mean of 18.5. Their density-of-states mass, that of one band with both spins which would hold as many carriers as all their valleys do, is 11.1 mₑ. At the edge's own wavevector, the next band of its spin lies 0.12 eV lower. Among the states within 0.1 eV of the edge, that vertical distance falls to zero. The other spin's edge lies about 1.33 eV lower.", "HSE06 puts the valence top at Γ, so the holes' masses may differ from these.", "The gap of these bands, 1.16 eV, is well under HSE06's, 2.55, so their edges may be other states than the real ones, or have other shapes.", "The remaining notes are on the crystal's structure and ground state.", "Its volume ends 6% smaller than in the measured structure from which it began. The calculation leaves out thermal and zero-point expansion.", "The magnetic order is undecided, since the lowest states are too close to rank with confidence. The spins lie 7.3 Å or more apart and hardly couple, so they would be paramagnetic at all but the lowest temperatures.", "The gap depends on the order: in r²SCAN+rVV10 and on the same k-points, another state, with opposed spins and no net moment, has a gap that is 0.09 eV wider."], "on_the_method": {"known_error": "We have no test on magnets or on crystals of molecules or on bands as narrow as its electrons' and holes', whose masses depend strongly on the functional, and whose real carriers often hop as small polarons."}}, "run_times": {"this_property": ["r²SCAN+rVV10 single point with band energies, 6 runs (64 atoms, 100 k-points, spin-polarised): from 2.1 min (bands at 1 k-point) to 12 min (bands at 320 k-points) on 16 vCPUs (Intel Xeon), summing to 39 min.", "BoltzTraP2, band interpolation and Boltzmann transport (64 atoms, 8 bands, 241 irreducible k-points): 5 s on 4 vCPUs (AMD EPYC).", "Together these used 10 vCPU-hours."]}}